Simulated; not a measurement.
{"subject": "Segregation of Sn in place of Ti to the (011) twin boundary of TiSi2 (C54)", "series": ["Guests in place of Ti at the (011) twin boundary of TiSi2 (C54), in which the guest changes", "Sn in place of Ti at the grain boundaries of TiSi2 (C54), in which the boundary changes"], "method": "Plane-wave PAW r²SCAN, at a cutoff of 360 eV, with no spin–orbit coupling, zero-point energy or entropy. The periodic cell has 192 sites and one guest for every 1.13 nm² of the boundary, 11.2 Å from its images. Its size is fixed, and its second boundary, whose atoms are held, is 12.0 Å away. The learned potential PET-MAD proposed forms at the boundary from 24 starts. r²SCAN relaxed 2 of those forms, mostly the likeliest to be lowest. The perfect crystal, in a cell of 96 sites, was searched likewise. Throughout, the perfect crystal included, the guest replaces one Ti atom. It may prefer another sort of site, which isn't compared here. A guest beside a vacancy wasn't tried, and a large one may lie lower there. Relaxations ran to 0.015 eV/Å, looser than the program's default, on 4 k-points with a Gaussian smearing of 0.25 eV. Each energy is a single point on 22 k-points, at a smearing of 0.15 eV, with a search for lower electronic states, extrapolated to no smearing. In those the program solves a few k-points and interpolates to the rest, which isn't its default, and the search's trials take a coarser mesh. The other cells' meshes are about as dense. The other methods are such single points on r²SCAN's lowest structures, scaled to their own volume of TiSi2: PBEsol (330 eV, lengths × 0.996) and RPBE (330 eV, lengths × 1.0114). Neighbours are an element's atoms up to 1.25 times as far as its nearest. A segregation energy is a form's energy less that of the guest's lowest form in the perfect crystal, so a negative one means that the boundary binds it. The perfect crystal's lowest form was also relaxed in r²SCAN in a cell of 384 sites. That changes its lowest energy by -0.11 eV in r²SCAN, and the segregation energies count from there. PBEsol and RPBE take r²SCAN's change. Whether the guest would dissolve or precipitate isn't tested.", "known_errors": "In our tests on 6 cases in conducting compounds, twice the area moved the lowest segregation energy by 0.03 eV on average (3% of the mean size, and at most 0.05 eV), and the change in the work of separation by 0.02 eV on average (2% of the mean size, and at most 0.03 eV). Harder searches on other potentials found a form over 0.05 eV lower, in the bulk or at the boundary, in 1 of 20 random cases, and on the faces in 1 of 20. The wider cells were of NiAl, RuAl and TiN, the searches were in those, ZrN and TaN, and neither had a silicide or an antisite. ", "lab_check": "Too few measurements could be compared to pass or fail our segregation energies in conducting compounds. Against the only one, a loosely measured free energy in NiAl, r²SCAN bound the guest too strongly, by 438% of the measured size.", "clean_boundary": {"method": "r²SCAN", "crystal": "C54", "disorientation_deg": 88.03, "energy_J_m2": 0.273, "excess_volume_A": 0.12, "work_of_separation_J_m2": 3.71, "roomiest_hole_radius_A": 2.19, "roomiest_hole_radius_in_the_bulk_A": 1.74, "repeat_in_coincidence_cells": 1, "found_by": "A search of 1,394 trials on interatomic potentials, ranked by the learned PET-MAD, varied the grains' slide, the boundary's number of atoms and its repeat, at the crystal's composition. r²SCAN relaxed the lowest candidates, and this is the lowest of those that ended soundly, or the simplest that ties with it."}, "in_the_perfect_crystal": [{"form": "in place of Ti", "r²SCAN": {"site_without_the_guest": {"neighbours": "10 Si at a mean 2.67 Å and 4 Ti at a mean 3.19 Å", "Voronoi_volume_A3": 14.0}, "guest_to_neighbours_A": {"Si": [2.74, 2.74, 2.74, 2.74, 2.96, 2.96, 2.96, 2.96, 3.01, 3.01], "Ti": [3.17, 3.18, 3.18, 3.18]}, "guest_Voronoi_volume_A3": 17.0, "largest_move_of_the_host_A": 0.23, "guest_Bader_charge_e": 0.22}}], "at_the_boundary": [{"form": "in place of Ti, on the plane (the roomiest site)", "such_places_per_nm2": 7.07, "r²SCAN": {"site_without_the_guest": {"neighbours": "10 Si at a mean 2.71 Å and 4 Ti at a mean 3.23 Å", "Voronoi_volume_A3": 15.1}, "guest_off_that_site_A": 0.38, "guest_to_neighbours_A": {"Si": [2.79, 2.79, 2.86, 2.86, 2.86, 2.87, 2.95, 2.95, 3.0, 3.0], "Ti": [2.94, 3.22, 3.22, 3.59]}, "guest_Voronoi_volume_A3": 17.8, "largest_move_of_the_host_A": 0.28, "guest_Bader_charge_e": 0.29, "segregation_energy_eV": -0.84}}, {"form": "in place of Ti, 3.0 Å from the plane (the tightest site)", "such_places_per_nm2": 14.13, "r²SCAN": {"site_without_the_guest": {"neighbours": "10 Si at a mean 2.66 Å and 4 Ti at a mean 3.21 Å", "Voronoi_volume_A3": 13.9}, "guest_to_neighbours_A": {"Si": [2.69, 2.69, 2.71, 2.76, 2.86, 2.92, 2.94, 2.97, 3.02, 3.04], "Ti": [3.01, 3.2, 3.24, 3.34]}, "guest_Voronoi_volume_A3": 16.6, "largest_move_of_the_host_A": 0.3, "guest_Bader_charge_e": 0.28, "segregation_energy_eV": 0.4}}], "lowest_form": {"segregation_energy_eV": {"r²SCAN": -0.84, "PBEsol": -0.86, "RPBE": -0.79}, "agreement": "The methods agree on the sign. In r²SCAN, PBEsol and RPBE the boundary binds the guest. They span 0.07 eV, or 8% of the largest."}, "cohesion": {"method": "The cell is parted at the weakest cut that was found for the clean boundary (others may be as weak) by 13 Å of vacuum, with a dipole correction, and relaxed. The change in the work of separation is the guest's energy on the faces less that in its lowest form at the boundary (Rice and Wang's measure), so a positive one strengthens it and a negative one embrittles it. This is ideal brittle parting, with no plasticity, and it matters only as far as the guest gathers there. r²SCAN relaxed 3 of the potential's forms on the faces.", "lab_check": "Too few measurements could be compared to pass or fail our changes to cohesion in conducting compounds. r²SCAN had the right sign for 0 of 2 guests that mechanical tests find to strengthen NiAl's boundaries, or for 2 of 2 with the guest left where the cut finds it. No other compound was checked.", "doubts": ["Some of these results are doubtful; see the notes after them."], "with_the_guest_in_its_lowest_form_on_or_just_under_either_face": {"form": "in place of Ti, 1.0 Å beneath the outermost plane of a face, though open to the vacuum", "r²SCAN": {"site_without_the_guest": {"neighbours": "6 Si at a mean 2.64 Å and 3 Ti at a mean 3.21 Å"}, "guest_off_that_site_A": 0.49, "guest_to_neighbours_A": {"Si": [2.82, 2.86, 2.9, 2.94, 2.94, 3.05, 3.46], "Ti": [2.92, 3.46, 3.59]}, "largest_move_of_the_host_A": 0.2, "guest_Bader_charge_e": 0.25, "change_in_work_function_eV": 0.01, "segregation_energy_eV": -3.99}, "change_in_work_of_separation_eV_per_guest": {"r²SCAN": -3.15, "PBEsol": -3.08, "RPBE": -3.0}, "at_this_coverage": {"r²SCAN": {"J_m2": -0.45, "percent_of_the_clean_work": -12.0}}, "agreement": "The methods agree on the sign. In r²SCAN, PBEsol and RPBE it lowers the work of separation of the boundary. They span 0.15 eV, or 5% of the largest."}, "with_the_guest_left_where_that_cut_finds_it": {"form": "in place of Ti, 1.0 Å beneath the outermost plane of a face, though open to the vacuum", "r²SCAN": {"site_without_the_guest": {"neighbours": "6 Si at a mean 2.64 Å and 3 Ti at a mean 3.21 Å"}, "guest_off_that_site_A": 0.5, "guest_to_neighbours_A": {"Si": [2.82, 2.85, 2.9, 2.94, 2.95, 3.06, 3.45], "Ti": [2.91, 3.47, 3.61]}, "largest_move_of_the_host_A": 0.2, "guest_Bader_charge_e": 0.25, "change_in_work_function_eV": 0.01, "segregation_energy_eV": -3.99}, "change_in_work_of_separation_eV_per_guest": {"r²SCAN": -3.15, "PBEsol": -3.08, "RPBE": -3.0}, "at_this_coverage": {"r²SCAN": {"J_m2": -0.45, "percent_of_the_clean_work": -12.0}}, "agreement": "The methods agree on the sign. In r²SCAN, PBEsol and RPBE it lowers the work of this parting, which isn't the easiest. They span 0.15 eV, or 5% of the largest."}, "notes_on_the_results": {"doubts": ["Relaxed again without the guest, the host of the lowest form on the faces ends in another form, 0.18 eV below the clean parted cell in r²SCAN. The guest's energies there count from that host. If it takes that form only once the guest has gone, they're too high by as much.", "Relaxed again without the guest, the host of the form that the cut leaves ends in another form, 0.18 eV below the clean parted cell in r²SCAN. The guest's energies there count from that host. If it takes that form only once the guest has gone, they're too high by as much."]}}, "structure": {"about": "The lowest form at the boundary, relaxed in r²SCAN, in Å, from the guest outwards. The boundary is normal to z.", "cell": [[9.558, 5.923, 0.0], [-9.558, 5.923, 0.0], [0.0, 0.0, 23.911]], "atoms": "Sn 0.00 0.00 0.00; Si 0.12 -1.72 -2.19; Si 0.12 -1.72 2.20; Si -2.51 -0.61 1.22; Si -2.51 -0.61 -1.22; Si 1.32 1.42 -2.11; Si 1.32 1.42 2.11; Ti 1.33 -2.62 0.00; Si -1.02 2.52 -1.15; Si -1.02 2.52 1.15; Si 2.68 -0.71 1.16; Si 2.68 -0.71 -1.16; Ti -1.06 0.48 3.00; Ti -1.07 0.48 -3.00; Ti 1.32 3.34 0.00; Si -1.10 -3.57 1.14; Si -1.10 -3.57 -1.14; Si 1.32 -0.42 -3.96; Si 1.32 -0.42 3.97; Si -3.48 1.46 -2.00; Si -3.48 1.47 2.00; Ti -3.44 -2.63 0.00; Ti -2.29 -2.47 -3.04; Ti -2.29 -2.47 3.04; Si 3.69 2.38 -1.15; Si 3.70 2.38 1.15; Ti 2.49 -2.48 -3.05; Ti 2.49 -2.48 3.06; Ti -4.70 0.39 0.00; Si 0.11 2.56 -3.99; Si 0.11 2.55 3.99; Ti -3.42 3.30 0.00; Ti 3.70 0.51 3.02; Ti 3.70 0.51 -3.02; Si 0.14 4.42 -2.04; Si 0.14 4.42 2.04; Ti 4.87 0.36 0.00; Si 1.31 -4.51 -2.00; Si 1.31 -4.51 2.00; Ti -2.28 3.47 -3.04; Ti -2.28 3.47 3.04; Si 3.69 -3.53 1.15; Si 3.69 -3.53 -1.15; Ti 2.49 3.47 3.04; Ti 2.49 3.47 -3.04; Si 0.12 -3.43 -4.03; Si 0.12 -3.43 4.03; Si -3.48 -0.43 -3.98; Si -3.48 -0.43 3.98; Si -1.08 -1.44 -5.04; Si -1.08 -1.45 5.04; Si -4.71 -1.56 -2.01; Si -4.71 -1.56 2.01; Si 4.92 -1.55 2.02; Si 4.92 -1.56 -2.02; Ti 0.08 -5.57 0.00; Si -2.27 1.51 -5.02; Si -2.27 1.51 5.02; Si 2.50 1.53 5.04; Si 2.50 1.53 -5.04; Ti 0.12 0.60 -5.97; Ti 0.12 0.60 5.97; Si 3.70 -1.45 -5.04; Si 3.70 -1.45 5.04; Si 6.09 1.41 -2.01; Si 6.09 1.41 2.01; Ti 1.31 -2.36 6.00; Ti 1.31 -2.37 -6.00; Ti -5.86 0.51 3.04; Ti -5.86 0.50 -3.04; Si -4.66 2.53 -4.00; Si -4.66 2.53 4.00; Si 4.89 2.54 3.99; Si 4.89 2.54 -3.99; Si -1.08 4.49 -5.04; Si -1.08 4.48 5.04; Si -2.29 -4.40 5.04; Si -2.29 -4.40 -5.04; Ti 1.31 3.57 -5.99; Ti 1.31 3.57 5.99; Si -7.07 -0.57 -1.15; Si -7.07 -0.58 1.15; Si 6.08 -0.42 -3.99; Si 6.08 -0.42 3.99; Ti -3.47 -2.36 5.98; Ti -3.47 -2.36 -5.98; Si -2.28 -0.32 6.94; Si -2.28 -0.32 -6.94; Si 2.50 -0.32 6.94; Si 2.50 -0.32 -6.94; Si 7.29 -0.59 -1.15; Si 7.29 -0.59 1.16; Si -1.07 2.64 -6.94; Si -1.08 2.64 6.94; Ti -4.66 0.60 -5.98; Ti -4.66 0.59 5.98; Ti 4.88 0.60 -5.99; Ti 4.88 0.60 5.99; Si -1.08 -3.29 -6.95; Si -1.08 -3.29 6.95; Ti -3.47 3.56 -5.98; Ti -3.47 3.56 5.98; Si -5.86 -1.44 -5.04; Si -5.86 -1.44 5.04; Ti 0.11 -5.32 -6.00; Ti 0.11 -5.33 6.00; Si 0.12 -1.33 7.98; Si 0.12 -1.33 -7.98; Si 1.30 1.63 -7.98; Si 1.30 1.63 7.98; Si 3.70 2.64 -6.94; Si 3.70 2.64 6.94; Si 3.71 -3.29 -6.94; Si 3.71 -3.29 6.94; Si -7.05 1.51 -5.04; Si -7.05 1.52 5.04; Si -3.48 1.63 -7.98; Si -3.48 1.63 7.98; Ti 8.47 0.50 3.04; Ti 8.48 0.50 -3.05; Ti -1.07 0.70 8.93; Ti -1.07 0.70 -8.93; Si 1.30 -4.30 7.99; Si 1.30 -4.30 -7.99; Si -8.25 -0.42 -4.01; Si -8.25 -0.42 4.01; Si 0.12 4.59 7.99; Si 0.12 4.59 -7.99; Si -4.65 -1.33 7.98; Si -4.66 -1.33 -7.98; Si 4.90 -1.34 7.98; Si 4.90 -1.34 -7.98; Ti -2.29 -2.27 -8.93; Ti -2.29 -2.27 8.93; Ti 2.49 -2.27 -8.93; Ti 2.49 -2.27 8.93; Ti 3.71 0.70 -8.93; Ti 3.71 0.70 8.93; Si -7.06 -0.32 -6.95; Si -7.06 -0.32 6.95; Ti -2.29 3.66 -8.93; Ti -2.29 3.66 8.93; Ti 2.49 3.66 -8.93; Ti 2.49 3.66 8.93; Si 1.31 -0.23 9.96; Si 1.31 -0.23 -9.96; Si 7.27 -0.32 6.94; Si 7.27 -0.32 -6.95; Si 6.08 1.63 -7.98; Si 6.08 1.63 7.98; Si 0.11 2.73 9.96; Si 0.11 2.73 -9.96; Ti -1.07 -5.23 8.93; Ti -1.07 -5.23 -8.93; Si 0.11 -3.19 9.96; Si 0.11 -3.19 -9.96; Si -3.46 -0.23 9.96; Si -3.46 -0.23 -9.96; Ti -5.84 0.70 8.93; Ti -5.84 0.70 -8.93; Si -1.07 -1.19 10.80; Si -1.07 -1.19 -10.80; Si -2.29 1.77 10.80; Si -2.29 1.77 -10.80; Si 2.49 1.77 10.80; Si 2.49 1.77 -10.80; Si -4.67 2.73 9.96; Si -4.67 2.73 -9.96; Si 4.89 2.73 9.96; Si 4.89 2.73 -9.96; Si 3.71 -1.19 10.80; Si 3.71 -1.19 -10.80; Si 6.09 -0.23 9.96; Si 6.09 -0.23 -9.96; Si -2.29 -4.15 10.80; Si -2.29 -4.15 -10.80; Si 2.49 -4.15 10.80; Si 2.49 -4.15 -10.80; Si -1.07 4.73 10.80; Si -1.07 4.73 -10.80; Ti 0.07 0.83 -11.96; Ti 1.35 -2.13 -11.96; Si -5.85 -1.19 10.80; Si -5.85 -1.19 -10.80; Ti 1.35 3.79 -11.96; Ti -3.43 -2.13 -11.96; Ti -4.70 0.83 -11.96; Ti 4.85 0.83 -11.96; Si -8.24 -0.23 9.96; Si -8.24 -0.23 -9.96; Ti 0.07 -5.09 -11.96; Ti -3.43 3.79 -11.96"}, "run_times": ["relaxations with the learned potential PET-MAD, which propose the guest's sites, 3 runs (96 to 192 atoms): 93 to 295 s each on 16 vCPUs (AMD EPYC, Intel Xeon).", "r²SCAN relaxation, 14 runs (96 to 192 atoms): 55 to 786 s each on 8 vCPUs (AMD EPYC, Intel Xeon).", "r²SCAN single point, with a search for lower electronic states, in the DFT code, 4 runs (96 atoms): 248 to 332 s each on 8 vCPUs (AMD EPYC).", "PBEsol stresses of the perfect crystal, for its lattice, in the DFT code (6 atoms): 76 s on 16 vCPUs (AMD EPYC).", "PBEsol single point, with a search for lower electronic states, in the DFT code, 2 runs (96 atoms): 150 to 220 s each on 8 vCPUs (AMD EPYC).", "RPBE stresses of the perfect crystal, for its lattice, in the DFT code (6 atoms): 59 s on 16 vCPUs (AMD EPYC).", "RPBE single point, with a search for lower electronic states, in the DFT code, 2 runs (96 atoms): 133 to 164 s each on 8 vCPUs (AMD EPYC, Intel Xeon).", "r²SCAN single point, with a search for lower electronic states, in the DFT code, 3 runs (192 to 384 atoms): 32 to 75 s each on one H100.", "r²SCAN single point, with a search for lower electronic states, in the DFT code, 7 runs (192 atoms): 29 to 54 s each on one H200.", "PBEsol single point, with a search for lower electronic states, in the DFT code, 2 runs (192 atoms): 20 to 21 s each on one H100.", "RPBE single point, with a search for lower electronic states, in the DFT code, 7 runs (192 atoms): 20 to 32 s each on one H200.", "PBEsol single point, with a search for lower electronic states, in the DFT code, 5 runs (192 atoms): 24 to 32 s each on one H200.", "r²SCAN relaxation (384 atoms): 236 s on 16 vCPUs (AMD EPYC)."]}